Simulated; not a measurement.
{"formula": "CuSiF6", "space_group": "P-1", "property": "relaxed structure and formation energy", "method": {"name": "r²SCAN", "program": "dft", "known_error": "On oxides and halides in our tests, it missed measured formation enthalpies by 0.07 eV per atom and volumes by 1% on average. Its competing phases and elements may have used any of our builds. Put on one zero, their energies agreed within 0.13 meV per atom in nine of ten, but about one magnetic run in fifty ended in another state."}, "notes": ["A learned potential took the relaxation's first steps, and DFT finished it. No distortion of lower symmetry was looked for, except any that an order of spins or orbitals brings, so the crystal may be unstable against one.", "The hull is built from a list of measured and predicted phases of these elements, in the same method. Most of those were relaxed by a learned potential and then loosely by DFT, which in a few left the potential's cell as it was.", "In our tests the cohesive energies of 22 transition metals missed by 0.4 eV per atom on average, and a compound carries its elements' errors in proportion.", "A label such as F1 counts that element's sites, in the structure's order.", "The formation energy is relative to fcc Cu, diamond Si and F₂ molecules.", "Our list of phases has no other structure of this formula, so none was compared.", "r²SCAN can choose the wrong magnetic order, or give one to a crystal that really has none."], "caution": "Some of these results are doubtful; see the notes after them.", "values": {"formation_energy_eV_per_atom": -2.798, "energy_above_hull_meV_per_atom": 2, "cohesive_energy_eV_per_atom": 4.53, "band_gap_eV": 1.23, "gap_is_direct": false, "least_direct_gap_eV": 1.26, "density_g_per_cm3": 3.91, "volume_Å3_per_atom": 10.91, "magnetic_order": "ferromagnetic", "kind_of_order_is_decided_in_this_method": false, "net_moment_μB_per_formula_unit": 1.0, "dimensions_of_bonding": 3, "is_polar": false, "nearest_neighbours_Å": {"Si–F": 1.65, "Cu–F": 1.93}, "neighbours": {"Cu": "6 F (4 at 1.93 and 2 at 2.23 Å) [CuF₆ octahedron, uneven bonds]", "Si": "6 F (2 at 1.65, 2 at 1.71 and 2 at 1.72 Å) [SiF₆ octahedron]", "F1": "1 Si at 1.72 Å and 1 Cu at 1.93 Å (Si–F–Cu 143°)", "F2": "1 Si at 1.71 Å and 1 Cu at 1.93 Å (Si–F–Cu 141°)", "F3": "1 Si at 1.65 Å and 1 Cu at 2.23 Å (Si–F–Cu 143°)"}, "shortest_distances_of_other_pairs_Å": {"Cu–Si": 3.44}, "lowest_mixture_of_other_formulas": [{"formula": "SiF4", "space_group": "I-43m", "share_of_atoms": 0.625, "formation_energy_eV_per_atom": -3.381, "structure_is_from": "the Materials Project"}, {"formula": "CuF2", "space_group": "P2_1/c", "share_of_atoms": 0.375, "formation_energy_eV_per_atom": -1.833, "structure_is_from": "the Materials Project"}], "energy_above_that_mixture_meV_per_atom": 2}, "structure": {"cell": {"a": 4.728, "b": 4.881, "c": 5.023, "alpha": 63.03, "beta": 89.78, "gamma": 61.38}, "sites": [["Cu", "1a", 0, 0, 0], ["Si", "1f", 0.5, 0, 0.5], ["F", "2i", 0.1499, 0.1227, 0.262], ["F", "2i", 0.2635, 0.1268, 0.7298], ["F", "2i", 0.4191, 0.4184, 0.2871]], "relaxed_in": "r²SCAN", "before_relaxation": {"source": "a calculated one from the Alexandria database", "space_group": "R-3", "cell": {"a": 4.943, "c": 13.021}, "sites": [["Cu", "3a", 0, 0, 0], ["Si", "3b", 0, 0, 0.5], ["F", "18f", 0.0333, 0.4026, 0.2425]]}}, "notes_on_the_results": {"notes": ["The lowest orders that were compared lie within 1 meV per magnetic atom of each other, so in this method the crystal would order only below about 10 K, if at all, unless other pairs of spins couple more strongly.", "The crystal's relaxation began in space group R-3 with 8 atoms in the primitive cell, and didn't keep that symmetry.", "Through its 6 F, Cu shares corners with 6 Si. Through its 6 F, Si shares corners with 6 Cu.", "The relaxed crystal is itself among the listed phases, one built by analogy with a form of CuSnF₆.", "The magnetic order is undecided, since the lowest states are too close to rank with confidence.", "The gap depends on the order: in r²SCAN and on the same k-points, another state, with opposed spins and no net moment, has a gap that is 0.09 eV wider.", "The starting structure's symmetry leaves electrons in a partly filled degenerate level, so strains that split it were tried too, and led to this state.", "The band gap is indirect, from the zone-boundary point k = (0, 0.5, 0.5) to a point near k = (0.45, 0.24, 0.49). Both edges of the gap belong to the minority spin. The least direct gap within one spin lies at a point near k = (−0.3, 0.35, 0.5). Here k is in the reciprocal axes of the conventional cell.", "Without a U, the gap in r²SCAN of a compound with moments on an open d shell can be several times too narrow."]}, "run_times": {"relaxation_and_ground_state": ["The learned potential PET-MAD, first guess at the structure, which DFT may not use (8 atoms): 13 s on 4 vCPUs (AMD EPYC).", "r²SCAN single point, 5 runs (spin-polarised): from 10 s (8 atoms, 5×5×5 k-mesh, light settings) to 14 s (8 atoms, 6×6×6 k-mesh, light settings) on 4 vCPUs (AMD EPYC), summing to 62 s.", "r²SCAN single point (8 atoms, 10×10×10 k-mesh, spin-polarised): 12 s on 16 vCPUs (AMD EPYC).", "r²SCAN relaxation (8 atoms, 448 k-points, spin-polarised, 6 steps): 29 s on 16 vCPUs (AMD EPYC).", "r²SCAN single point, 8 runs (8 atoms, light settings): from 7 s (6×6×6 k-mesh) to 14 s (144 k-points, spin-polarised) on 4 vCPUs (AMD EPYC), summing to 97 s.", "r²SCAN single point, 13 runs (spin-polarised): from 4 s (16 atoms, 72 k-points, light settings) to 26 s (32 atoms, 64 k-points, light settings) on 16 vCPUs (AMD EPYC), summing to 2.6 min.", "r²SCAN relaxation, 3 runs (spin-polarised): from 14 s (16 atoms, 96 k-points, 8 steps) to 42 s (32 atoms, 4×4×4 k-mesh, 8 steps) on 16 vCPUs, summing to 84 s.", "r²SCAN single point with band energies, 2 runs (8 atoms, 448 k-points, spin-polarised): 10 s (bands at 374 k-points) and 14 s (bands at 52 k-points) on 16 vCPUs (AMD EPYC).", "Together these used 93 vCPU-minutes."]}}